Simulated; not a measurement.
{"formula": "WPd12Ga3", "space_group": "P4/mmm", "property": "electric field gradients and quadrupole couplings", "method": {"name": "r²SCAN", "program": "our DFT code", "known_error": "In our tests on 74 crystals, 83 quadrupole couplings of various elements lay typically 10% from the measured ones, and within 25% four times in five, though small ones can be far off."}, "notes": ["The gradients are for atoms at rest. Vzz is the tensor's principal value of largest size. A coupling is the size of eQVzz/h, for the isotope's tabulated quadrupole moment Q (Stone, IAEA, INDC(NDS)-0833, 2021). A site's number counts its element's sites in the structure's order.", "Spin–orbit coupling is left out, which can move the gradients at and beside W. In our tests it moved some heavy elements' by next to nothing, and Bi's in Bi₂Se₃ by over half.", "We haven't compared a gradient at W with measurement, so the known error doesn't cover it."], "caution": "Some of these results are doubtful; see the notes after them.", "values": {"sites": {"W": {"Vzz_1e21_V_per_m2": 4.74, "asymmetry": 0.0}, "Pd1": {"Vzz_1e21_V_per_m2": -7.99, "asymmetry": 0.0, "isotope": "105Pd", "quadrupole_coupling_size_MHz": 128, "highest_NQR_line_MHz": 38.3}, "Pd2": {"Vzz_1e21_V_per_m2": -6.28, "asymmetry": 0.0, "isotope": "105Pd", "quadrupole_coupling_size_MHz": 100, "highest_NQR_line_MHz": 30.1}, "Pd3": {"Vzz_1e21_V_per_m2": -7.23, "asymmetry": 0.0, "isotope": "105Pd", "quadrupole_coupling_size_MHz": 115, "highest_NQR_line_MHz": 34.6}, "Pd4": {"Vzz_1e21_V_per_m2": -8.81, "asymmetry": 0.27, "isotope": "105Pd", "quadrupole_coupling_size_MHz": 141, "highest_NQR_line_MHz": 41.6}, "Pd5": {"Vzz_1e21_V_per_m2": -6.64, "asymmetry": 0.2, "isotope": "105Pd", "quadrupole_coupling_size_MHz": 106, "highest_NQR_line_MHz": 31.5}, "Ga1": {"Vzz_1e21_V_per_m2": 0.35, "asymmetry": 0.0, "Vzz_axis": "along c", "isotope": "69Ga", "quadrupole_coupling_size_MHz": 1.44, "highest_NQR_line_MHz": 0.721}, "Ga2": {"Vzz_1e21_V_per_m2": 0.59, "asymmetry": 0.0, "Vzz_axis": "along c", "isotope": "69Ga", "quadrupole_coupling_size_MHz": 2.44, "highest_NQR_line_MHz": 1.22}}}, "structure": {"cell": {"a": 3.885, "c": 15.628}, "sites": [["W", "1a", 0, 0, 0], ["Pd", "1c", 0.5, 0.5, 0], ["Pd", "1d", 0.5, 0.5, 0.5], ["Pd", "2h", 0.5, 0.5, 0.2474], ["Pd", "4i", 0, 0.5, 0.121], ["Pd", "4i", 0, 0.5, 0.3751], ["Ga", "1b", 0, 0, 0.5], ["Ga", "2g", 0, 0, 0.2604]], "relaxed_in": "r²SCAN", "starting_structure": "a calculated one from the Alexandria database"}, "ground_state": {"method": "r²SCAN", "program": "our DFT code", "energy_above_hull_meV_per_atom": 40, "magnetic_order": "none"}, "notes_on_the_results": {"notes": ["At Ga1, a coarser mesh of k-points changes the gradient by 7%.", "By Löwdin's projections, Ga1's p orbital along the axis of Vzz holds 0.67 electrons, and the two across it 0.68 each on average; Ga2's p orbital along the axis of Vzz holds 0.72 electrons, and the two across it 0.70 each on average. These counts move charge from anions to cations, so they compare only between sites with like neighbours, and to about 0.03 electron. In our tests an imbalance of under 0.2 electron followed the gradient poorly.", "The gradient at Pd1, Pd2, Pd3, Pd4 and Pd5 is what is left of large parts that cancel. In our repeats of gradients over 0.3 × 10²¹ V/m² that passed our other checks, our DFT code's and VASP's sizes differed by over a quarter at 3 of 36 sites of Pd and 12 of 55 of Pt.", "At W, Pd1, Pd2, Pd3, Pd4 and Pd5, a coarser mesh of k-points may change the gradient by up to a quarter, or by 0.04 × 10²¹ V/m² where it is small."]}, "run_times": {"this_property": ["Our DFT code, r²SCAN single point with electric field gradients (16 atoms, 768 k-points): 29 s on 16 vCPUs (Intel Xeon).", "Our DFT code, r²SCAN single point with electric field gradients (16 atoms, 392 k-points): 76 s on 4 vCPUs (Intel Xeon).", "Our DFT code, r²SCAN single point (16 atoms, 864 k-points): 60 s on 16 vCPUs (Intel Xeon).", "Together these used 29 vCPU-minutes."]}}